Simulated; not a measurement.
{"formula": "CdSnF6", "space_group": "R-3", "property": "orbital make-up of the electronic states", "method": {"name": "r²SCAN, with Löwdin's projections of the states", "program": "our DFT code", "known_error": "In our tests on 61 crystals, our DFT code and VASP agreed within 0.05 eV on a centre and 1 point on a share nine times in ten, but another choice of orbitals often changes a share by 10 to 60% of itself, and typically moves a centre by 0.1 eV, or by 0.3 for an early metal's d and 0.7 for a metal's p."}, "notes": ["Our DFT code projects the states on free atoms' orbitals, made orthogonal by Löwdin's method, and our own script averages over energy, so counts and shares are approximate.", "A shell's centre is the mean energy of the middle 80% of its filled states, over all its element's atoms, and its marks are the means around their 10% and 90% points. Its count includes its share of the bonds, so a formally empty shell has one too.", "What a shell has below the lowest energy that is counted, as in the 2s bands of N, O and F, is left out, so its count can be short.", "In our tests against measurement (in arXiv:1505.05245 and arXiv:2007.11150), r²SCAN put the d states of Zn and Cd 1.6 to 3.2 eV too high.", "Energies are from the valence-band top, and states are counted down to −12 eV, or −17 for Cd 4d and Sn 5s. A shell may have gaps between its marks, so its centre is a mean and needn't be a level. Weight in a distant band can pull a mark far out, and the centre too.", "The shares of the highest filled and the lowest empty state are means over any states that are degenerate with them. Those within 0.3 eV can differ, since a flatter band nearby can outweigh that state.", "These states are calculated without spin–orbit coupling, which would split Sn 5p.", "The remaining notes are on the crystal's structure and ground state.", "The gap of a halide in r²SCAN is typically 25 to 35% too narrow, by our tests."], "caution": "Some of these results are doubtful; see the notes after them.", "structure": {"cell": {"a": 5.287, "c": 14.849}, "sites": [["Cd", "3a", 0, 0, 0], ["Sn", "3b", 0, 0, 0.5], ["F", "18f", 0.0158, 0.3109, 0.5775]], "relaxed_in": "r²SCAN", "starting_structure": "a calculated one from the Materials Project"}, "values": {"filled_shells": {"Cd 4d": {"electrons_per_atom": 9.9, "centre_eV": -4.03, "lower_mark_eV": -4.9, "upper_mark_eV": -1.3}, "Sn 5s": {"electrons_per_atom": 0.5, "centre_eV": -5.44, "lower_mark_eV": -5.9, "upper_mark_eV": -3.4}, "Sn 5p": {"electrons_per_atom": 0.6, "centre_eV": -2.75, "lower_mark_eV": -4.4, "upper_mark_eV": -1.4}, "F 2p": {"electrons_per_atom": 5.7, "centre_eV": -1.38, "lower_mark_eV": -3.9, "upper_mark_eV": -0.3}}, "shares_within_0.3_eV_of_the_valence_band_top_percent": {"F 2p": 82, "Cd 4d": 16, "the rest": 1}, "shares_within_0.3_eV_of_the_conduction_band_bottom_percent": {"Sn 5s": 32, "F 2p": 11, "Sn 5p": 1, "the rest": 56}, "shares_of_the_highest_filled_state_percent": {"F 2p": 79, "Cd 4d": 19, "the rest": 1}, "shares_of_the_lowest_empty_state_percent": {"Sn 5s": 32, "F 2p": 10, "the rest": 58}}, "ground_state": {"method": "r²SCAN", "program": "our DFT code", "energy_above_hull_meV_per_atom": 0, "magnetic_order": "none"}, "notes_on_the_results": {"notes": ["The rest of the states lies in shells that aren't named, such as most elements' outer s, or in no orbital, as between the atoms. At the conduction-band bottom it is so large that the named shells are a poor description. Most metals' empty p shells aren't projected on, so their neighbours' counts and shares take in part of that weight."]}, "run_times": {"this_property": ["Our DFT code, r²SCAN single point with density of states (8 atoms, 6×6×6 k-mesh, 13×13×13 k-mesh for the density of states): 9 s on 16 vCPUs (AMD EPYC)."]}}